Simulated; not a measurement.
{"formula": "CaAgBi", "space_group": "P6_3mc", "property": "point defect", "of": {"defect": "La on Ca's site"}, "method": {"name": "r²SCAN+rVV10 supercell at one k-point, searched from several starting structures in PBEsol, corrected for its size, and set against HSE06's band edges", "program": "VASP 6.6.1, with our DFT code for the band edges and the permittivity, and pydefect 0.10.1 for the correction", "known_error": "Twenty donors' levels were 0.15 eV from measured ones on average, but the seven deeper than 0.1 eV were 0.4 off and the worst 1.4; formation energies were 0.5 eV off for Schottky and Frenkel pairs, nearly all in halides, and a like calculation of neutral oxygen vacancies was 0.8 eV off; those tests had no host whose gap r²SCAN closes."}, "notes": ["Where La has a partly filled d or f shell, its levels are less sure, since r²SCAN misplaces such a shell."], "caution": "Some of these results are doubtful; see the notes after them.", "structure": {"cell": {"a": 4.826, "c": 7.761}, "sites": [["Ca", "2a", 0, 0, 0], ["Ag", "2b", "1/3", "2/3", 0.1828], ["Bi", "2b", "1/3", "2/3", 0.7842]], "relaxed_in": "r²SCAN+rVV10", "starting_structure": "a calculated one from the Materials Project"}, "values": {"host_band_gap_eV": 0.13, "stable_charges": [1, 0], "transition_levels": [{"charges": "+1/0", "above_valence_band_eV": 0.12, "below_conduction_band_eV": 0.0, "kind": "shallow donor"}], "formation_energy_with_fermi_level_at_valence_band_top_eV": {"+1": 0.72, "0": 0.84}, "formation_energy_with_fermi_level_in_mid_gap_eV": 0.78, "growth_for_these_energies": {"favours_the_defect": "most", "chemical_potentials_from_elements_at_0_K_eV": {"La": -2.19, "Ca": -1.52}, "in_equilibrium_with": ["elemental Ag", "solid LaBi from the Materials Project"]}}, "ground_state": {"method": "r²SCAN+rVV10", "program": "our DFT code", "energy_above_hull_meV_per_atom": 0, "magnetic_order": "none"}, "notes_on_the_results": {"notes": ["Charges from +1 to −3 were calculated, in a supercell of 48 atoms whose images lie 9.7 Å apart. There, at one mean-value k-point, away from Γ, VASP relaxed 18 defect structures with PBEsol, and then, with r²SCAN+rVV10, the best at each charge that the defect held. A relaxation stops, often at its first step in the second functional, once it is predicted to gain under 4 meV more in the first or 8 meV in the second, and that gain is counted. One that runs out of steps may have up to 50 meV left. The size correction (after Kumagai and Oba) uses a static permittivity of 27 to 34 by axis, from our DFT code's perturbation theory with r²SCAN. That functional gives this crystal a direct gap of only 0.12 eV, so the permittivity is a rough one, from a coarse k-mesh that avoids the points of high symmetry.", "Aligned by the mean electrostatic potential, HSE06's valence-band top lies 0.10 eV below r²SCAN+rVV10's, and its conduction-band bottom 0.06 eV below r²SCAN+rVV10's, whose gap is 0.09 eV with the supercell's settings. Spin–orbit coupling is left out, and may narrow that gap by up to about 1 eV. Unless it is said below, a deep level stays put while those edges move, so its depth changes by that edge's shift.", "The level (+1/0) is shallow: no deeper state of its electron was found by a search that began in PBEsol, and a hydrogen-like model with a calculated band mass of 0.13 free-electron masses binds it by under 0.01 eV.", "At a charge of +1, it has 6 Ag at 3.18 to 3.72 Å, 6 Bi at 3.23 to 3.56 Å and 2 Ca at 3.91 to 3.97 Å, where Ca had 6 Ag at 3.13 to 3.72 Å, 6 Bi at 3.25 to 3.55 Å and 2 Ca at 3.88 Å.", "With the Fermi level at the valence-band top, the formation energy is 1.54 eV at a charge of −1, 2.12 eV at −2 and 2.81 eV at −3. By these runs those charges are never stable, and in a larger cell the defect may not keep them.", "With so narrow a gap in r²SCAN the bands are far from parabolic, so the band mass is rough, and so is a shallow level's depth. Only the nearest neighbours are listed, so longer bonds may be left out.", "The remaining notes are on the crystal's structure and ground state.", "In r²SCAN+rVV10, a gap as narrow as this crystal's is often half the real one, or less.", "Spin–orbit coupling takes the ground state's density of states at the Fermi level from 0.00 to 0.04 per eV per atom."]}, "run_times": {"this_property": ["Our DFT code, r²SCAN single point, 2 runs (6 atoms): 6 s (75 k-points) and 9 s (320 k-points) on 4 vCPUs (AMD EPYC).", "Our DFT code, r²SCAN single point with band energies, 6 runs (6 atoms): from 9 s (196 k-points, bands at 3 k-points) to 20 s (196 k-points, bands at 88 k-points) on 4 vCPUs (AMD EPYC), summing to 73 s.", "Our DFT code, HSE06 single point with band energies, 4 runs (6 atoms, 144 k-points): from 43 s (bands at 2 k-points) to 2.6 min (bands at 13 k-points) on 16 vCPUs (AMD EPYC), summing to 8.4 min.", "Our DFT code, r²SCAN DFPT permittivity and Born charges with their ground state (6 atoms, 75 k-points): 3.6 min on 4 vCPUs (AMD EPYC).", "Our DFT code, r²SCAN DFPT Γ-point phonons with their ground state (6 atoms, 75 k-points): 12 min on 4 vCPUs (AMD EPYC).", "pydefect, finite-size charge corrections, 21 runs: 2 to 4 s each on 4 vCPUs, summing to 58 s.", "Its runs, timed or not, include those on the perfect crystal, and any on an element, but not those behind its hull of competing phases."]}}